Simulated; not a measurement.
{"formula": "Zr2NiZn6", "space_group": "P-3m1", "property": "electric field gradients and quadrupole couplings", "method": {"name": "r²SCAN", "program": "our DFT code", "known_error": "In our tests on 74 crystals, 83 quadrupole couplings of various elements lay typically 10% from the measured ones, and within 25% four times in five, though small ones can be far off."}, "notes": ["The gradients are for atoms at rest. Vzz is the tensor's principal value of largest size. A coupling is the size of eQVzz/h, for the isotope's tabulated quadrupole moment Q (Stone, IAEA, INDC(NDS)-0833, 2021).", "The gradient at Ni is less sure than the known error says. In our repeats of gradients over 0.3 × 10²¹ V/m² that passed our other checks, our DFT code's and VASP's sizes differed by over a quarter at 17 of 48 sites of Ni and 12 of 44 of Ir, against 4% of all others."], "caution": "Some of these results are doubtful; see the notes after them.", "values": {"sites": {"Zr": {"Vzz_1e21_V_per_m2": 4.98, "asymmetry": 0.0, "isotope": "91Zr", "quadrupole_coupling_size_MHz": 21.2, "highest_NQR_line_MHz": 6.35}, "Ni": {"Vzz_1e21_V_per_m2": -0.13, "asymmetry": 0.0, "isotope": "61Ni", "quadrupole_coupling_size_MHz": 0.512, "highest_NQR_line_MHz": 0.256}, "Zn": {"Vzz_1e21_V_per_m2": -1.46, "asymmetry": 0.99, "isotope": "67Zn", "quadrupole_coupling_size_MHz": 4.32, "highest_NQR_line_MHz": 1.14}}}, "structure": {"cell": {"a": 5.436, "c": 5.418}, "sites": [["Zr", "2d", "1/3", "2/3", 0.147], ["Ni", "1a", 0, 0, 0], ["Zn", "6i", 0.1756, 0.8244, 0.6782]], "relaxed_in": "r²SCAN", "starting_structure": "a calculated one from the Alexandria database"}, "ground_state": {"method": "r²SCAN", "program": "our DFT code", "energy_above_hull_meV_per_atom": 58, "magnetic_order": "none"}, "notes_on_the_results": {"notes": ["At Zr and Ni, a coarser mesh of k-points may change the gradient by up to a quarter, or by 0.04 × 10²¹ V/m² where it is small.", "Where the asymmetry is near 1, Vzz's sign and axis say little."]}, "run_times": {"this_property": ["Our DFT code, r²SCAN single point with electric field gradients, 2 runs (9 atoms): 6 s (1,440 k-points) and 18 s (15×15×15 k-mesh) on 16 vCPUs (AMD EPYC)."]}}